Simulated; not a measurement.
{"formula": "K4BiSc3O8", "space_group": "R-3m", "property": "effective masses", "method": {"name": "r²SCAN without spin–orbit coupling or phonons, as the bare bands' conductivity masses, averaged over each edge's carriers at 300 K", "program": "The DFT code and BoltzTraP2 26.3.1", "known_error": "Without spin–orbit coupling, masses in compounds of Tl, Pb, Bi, Po or At can be far off, and in our tests on two lead chalcogenides were about four times the measured ones or more."}, "notes": ["A carrier's mass is the harmonic mean over directions.", "The distance to the next band is the least at one k-point, among the states within 0.1 eV of the edge.", "Spin–orbit coupling on its heavy atoms can change the masses markedly.", "The calculated cell is nearly 4 copies of a smaller one. That folds the bands, so the next band can be the same one, brought from another wavevector.", "The remaining notes are on the crystal's structure and ground state.", "With spin–orbit coupling a gap in r²SCAN is usually too narrow, so it needn't be nearer the real one than the gap without."], "structure": {"cell": {"a": 6.637, "c": 18.377}, "sites": [["K", "3a", 0, 0, 0], ["K", "9e", 0.5, 0, 0], ["Bi", "3b", 0, 0, 0.5], ["Sc", "9d", 0.5, 0, 0.5], ["O", "6c", 0, 0, 0.2265], ["O", "18h", 0.1542, 0.8458, 0.1056]], "relaxed_in": "r²SCAN", "starting_structure": "a calculated one from the Alexandria database"}, "values": {"electron_mass_mₑ": 1.2, "electron_masses_by_direction_mₑ": {"in the ab plane": 1.2, "along c": 1.2}, "electron_density_of_states_mass_mₑ": 1.6, "effective_density_of_conduction_states_at_300_K_per_cm3": 5.1e+19, "distance_to_the_next_conduction_band_eV": 0.0, "hole_mass_mₑ": 1.7, "hole_masses_by_direction_mₑ": {"in the ab plane": 1.2, "along c": 10}, "hole_density_of_states_mass_mₑ": 7.5, "effective_density_of_valence_states_at_300_K_per_cm3": 5.2e+20, "distance_to_the_next_valence_band_eV": 1.52}, "ground_state": {"method": "r²SCAN", "program": "dft", "energy_above_hull_meV_per_atom": 62, "magnetic_order": "none"}, "notes_on_the_results": {"notes": ["The remaining notes are on the crystal's structure and ground state.", "Without spin–orbit coupling, a wide gap in r²SCAN of an oxide of Bi is typically within about 10% of the measured edge of absorption."]}, "run_times": {"this_property": ["r²SCAN single point with band energies, 2 runs (16 atoms, 50 k-points): 10 s (bands at 1 k-point) and 18 s (bands at 32 k-points) on 4 vCPUs (Intel Xeon).", "r²SCAN single point with band energies, 4 runs (16 atoms, 50 k-points): from 8 s (bands at 258 k-points) to 32 s (bands at 320 k-points) on 16 vCPUs, summing to 69 s.", "BoltzTraP2, band interpolation and Boltzmann transport (16 atoms, 4 bands, 465 irreducible k-points): 4 s on 4 vCPUs (AMD EPYC).", "Together these used 21 vCPU-minutes."]}}